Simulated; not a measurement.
{"formula": "Au6ZnSb", "space_group": "P4/mmm", "property": "relaxed structure and formation energy", "method": {"name": "r²SCAN", "program": "dft", "known_error": "On alloys and other crystals with few anions or none in our tests, it missed measured formation enthalpies by 0.05 eV per atom and volumes by 1.5% on average. Its competing phases and elements may have used any of our builds. Put on one zero, their energies agreed within 0.13 meV per atom in nine of ten, but about one magnetic run in fifty ended in another state."}, "notes": ["A learned potential took the relaxation's first steps, and DFT finished it. No distortion of lower symmetry was looked for, except any that an order of spins or orbitals brings, so the crystal may be unstable against one.", "The values with spin–orbit coupling rest on a further run, with no atom moved. All the others leave it out.", "The hull is built from a list of measured and predicted phases of these elements, in the same method. Most of those were relaxed by a learned potential and then loosely by DFT, which in a few left the potential's cell as it was.", "In our tests the cohesive energies of 22 transition metals missed by 0.4 eV per atom on average, and a compound carries its elements' errors in proportion.", "The states at the Fermi level are averaged over about 0.1 eV.", "A label such as Au1 counts that element's sites, in the structure's order.", "The formation energy is relative to fcc Au, hcp Zn and rhombohedral Sb.", "Our list of phases has no other structure of this formula, so none was compared."], "values": {"formation_energy_eV_per_atom": 0.01, "energy_above_hull_meV_per_atom": 96, "cohesive_energy_eV_per_atom": 3.06, "band_gap_eV": 0.0, "states_at_fermi_level_per_eV_per_atom": 0.33, "unenhanced_sommerfeld_coefficient_mJ_per_K2_per_mol_of_atoms": 0.78, "density_g_per_cm3": 15.64, "volume_Å3_per_atom": 18.16, "magnetic_order": "none", "formation_energy_with_spin_orbit_eV_per_atom": 0.014, "band_gap_with_spin_orbit_eV": 0.0, "states_at_fermi_level_with_spin_orbit_per_eV_per_atom": 0.34, "dimensions_of_bonding": 3, "is_polar": false, "nearest_neighbours_Å": {"Au–Au": 2.86, "Au–Zn": 2.86, "Au–Sb": 2.88}, "neighbours": {"Au1": "8 Au at 2.86 Å and 4 Zn at 2.88 Å [cuboctahedron]", "Au2": "4 Sb at 2.88 Å and 8 Au at 3.13 Å [cuboctahedron]", "Au3": "8 Au (2 at 2.86, 4 at 2.88 and 2 at 3.13 Å), 2 Zn at 2.86 Å and 2 Sb at 3.13 Å [cuboctahedron]", "Zn": "12 Au (8 at 2.86 and 4 at 2.88 Å) [cuboctahedron]", "Sb": "12 Au (4 at 2.88 and 8 at 3.13 Å) [cuboctahedron]"}, "lowest_mixture_of_other_formulas": [{"formula": "Au3Zn", "space_group": "Cmce", "share_of_atoms": 0.5, "formation_energy_eV_per_atom": -0.149, "structure_is_from": "the Materials Project"}, {"formula": "Au", "share_of_atoms": 0.312}, {"formula": "AuSb2", "space_group": "Pa-3", "share_of_atoms": 0.188, "formation_energy_eV_per_atom": -0.059, "structure_is_from": "the Materials Project"}], "energy_above_that_mixture_meV_per_atom": 96}, "structure": {"cell": {"a": 4.078, "c": 8.74}, "sites": [["Au", "1a", 0, 0, 0], ["Au", "1b", 0, 0, 0.5], ["Au", "4i", 0, 0.5, 0.2288], ["Zn", "1c", 0.5, 0.5, 0], ["Sb", "1d", 0.5, 0.5, 0.5]], "relaxed_in": "r²SCAN", "before_relaxation": {"source": "a calculated one from the Alexandria database", "space_group": "P4/mmm", "cell": {"a": 4.195, "c": 8.469}, "sites": [["Au", "1a", 0, 0, 0], ["Au", "1b", 0, 0, 0.5], ["Au", "4i", 0, 0.5, 0.2343], ["Zn", "1c", 0.5, 0.5, 0], ["Sb", "1d", 0.5, 0.5, 0.5]]}}, "notes_on_the_results": {"notes": ["No lower state came from starting with parallel or opposed spins."]}, "run_times": {"relaxation_and_ground_state": ["The learned potential PET-MAD, first guess at the structure, which DFT may not use (8 atoms): 13 s on 4 vCPUs (AMD EPYC).", "r²SCAN single point, 10 runs: from 11 s (8 atoms, 216 k-points, light settings) to 74 s (16 atoms, 128 k-points, spin-polarised, light settings) on 4 vCPUs (Intel Xeon), summing to 5.7 min.", "r²SCAN single point (16 atoms, 128 k-points, spin-polarised, light settings): 14 s on 16 vCPUs (Intel Xeon).", "r²SCAN relaxation (8 atoms, 294 k-points, 6 steps): 29 s on 4 vCPUs (Intel Xeon).", "r²SCAN single point with band energies (8 atoms, 294 k-points, bands at 160 k-points): 32 s on 4 vCPUs (Intel Xeon).", "r²SCAN single point with density of states (8 atoms, 128 k-points, 1,024-point k-mesh for the density of states): 20 s on 4 vCPUs (Intel Xeon).", "r²SCAN+SOC single point with density of states (8 atoms, 128 k-points, 1,024-point k-mesh for the density of states): 24 s on 16 vCPUs (Intel Xeon).", "Together these used 39 vCPU-minutes."]}}